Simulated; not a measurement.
{"series": "Crystals in Immm with 4 Cu, 2+2 Ge and 1+2 X in the primitive cell: Hall coefficients", "what_changes": "the element X, and at times its site or the structure's type", "about": "These values are gathered from the members' own records, and the series may have further members that aren't given here. A pair of members is compared in the methods that have both. The methods disagree on it if two put it in opposite orders, each by more than any stated margin, and it's otherwise too close to tell if one is within that margin. Signs are counted likewise. A percentage is null where the mean size is within the margin. Agreement between methods doesn't show that they're right.", "quantities": [{"quantity": "the mean weak-field Hall coefficient at 295 K, for equal mean free paths, in 1e-10 m³/C", "methods_and_checks": ["Plane-wave PAW DFT, on perfect crystals at zero pressure, some of which may really be disordered, or stable only at another pressure or temperature. The main method is r²SCAN. Every method takes the main one's 0 K lattice. The transport is semiclassical, and the scattering isn't calculated: all states are assumed to have equal paths. The mean is a third of the Hall tensor's trace, and is negative for electrons. Our Hall coefficients missed their lab check, which was fixed beforehand for equal paths. In 15 nonmagnetic compounds at room temperature, two of them silicides and none an aluminide, the main method's differed from the measured ones by a median 59%, with one sign wrong, and 5 of 14 elements' signs were wrong too. For equal times the compounds' differed by 57%, with no sign wrong. With the phonons' own scattering they differed by 39%, with no sign wrong, in the 14 that gave a value. Most of the measurements are of films or were read off figures, and three doubtful ones were left out. Other studies of three of our worst misses, which we looked for only afterwards, differ from those used by up to tenfold and lie nearer to ours, so these figures may overstate our errors up to twofold."], "members": [{"member": "Sc3Cu4Ge4 (Immm)", "note": "For a field along at least one axis, the Hall coefficient's sign depends on the scattering. In r²SCAN its ρλ differs 2.2-fold between directions, so a polycrystal's Hall coefficient can lie far from this mean.", "r²SCAN": 8.26, "PBEsol": 8.44, "LAK": 8.27, "HSE06": 7.64, "r²SCAN with spin–orbit coupling": 8.29}, {"member": "Y3Cu4Ge4 (Immm)", "note": "In r²SCAN its ρλ differs 2.1-fold between directions, so a polycrystal's Hall coefficient can lie far from this mean.", "r²SCAN": 8.59, "PBEsol": 7.91, "LAK": 8.33, "HSE06": 8.89, "r²SCAN with spin–orbit coupling": 8.6}, {"member": "Lu3Cu4Ge4 (Immm)", "note": "For a field along at least one axis, the Hall coefficient's sign depends on the scattering. In r²SCAN its ρλ differs 2.1-fold between directions, so a polycrystal's Hall coefficient can lie far from this mean.", "r²SCAN": 6.76, "PBEsol": 6.54, "LAK": 6.67, "HSE06": 7.89, "r²SCAN with spin–orbit coupling": 6.92}], "agreement": {"margin": 0.05, "all methods": {"on_each_member's_sign": {"agree": 3, "disagree": 0}, "on_each_pair's_order": {"agree": 1, "disagree": 2}}, "PBEsol against r²SCAN": {"on_each_member's_sign": {"agree": 3, "disagree": 0}, "on_each_pair's_order": {"agree": 2, "disagree": 1}, "mean_difference": -0.24, "mean_absolute_difference_as_percent_of_the_mean_size": 4.6, "mean_absolute_difference_in_changes_between_members_as_percent_of_their_mean_size": 47.0}, "LAK against r²SCAN": {"on_each_member's_sign": {"agree": 3, "disagree": 0}, "on_each_pair's_order": {"agree": 3, "disagree": 0}, "mean_difference": -0.113, "mean_absolute_difference_as_percent_of_the_mean_size": 1.5, "mean_absolute_difference_in_changes_between_members_as_percent_of_their_mean_size": 14.8}, "HSE06 against r²SCAN": {"on_each_member's_sign": {"agree": 3, "disagree": 0}, "on_each_pair's_order": {"agree": 2, "disagree": 1}, "mean_difference": 0.27, "mean_absolute_difference_as_percent_of_the_mean_size": 8.7, "mean_absolute_difference_in_changes_between_members_as_percent_of_their_mean_size": 95.6}, "r²SCAN with spin–orbit coupling against r²SCAN": {"on_each_member's_sign": {"agree": 3, "disagree": 0}, "on_each_pair's_order": {"agree": 3, "disagree": 0}, "mean_difference": 0.0667, "mean_absolute_difference_as_percent_of_the_mean_size": 0.8, "mean_absolute_difference_in_changes_between_members_as_percent_of_their_mean_size": 8.2}}}, {"quantity": "the mean weak-field Hall coefficient at 295 K, for equal relaxation times, in 1e-10 m³/C", "methods_and_checks": ["Plane-wave PAW DFT, on perfect crystals at zero pressure, some of which may really be disordered, or stable only at another pressure or temperature. The main method is r²SCAN. Every method takes the main one's 0 K lattice. The transport is semiclassical, and the scattering isn't calculated: all states are assumed to have equal times. The mean is a third of the Hall tensor's trace, and is negative for electrons. Our Hall coefficients missed their lab check, which was fixed beforehand for equal paths. In 15 nonmagnetic compounds at room temperature, two of them silicides and none an aluminide, the main method's differed from the measured ones by a median 59%, with one sign wrong, and 5 of 14 elements' signs were wrong too. For equal times the compounds' differed by 57%, with no sign wrong. With the phonons' own scattering they differed by 39%, with no sign wrong, in the 14 that gave a value. Most of the measurements are of films or were read off figures, and three doubtful ones were left out. Other studies of three of our worst misses, which we looked for only afterwards, differ from those used by up to tenfold and lie nearer to ours, so these figures may overstate our errors up to twofold."], "members": [{"member": "Sc3Cu4Ge4 (Immm)", "note": "For a field along at least one axis, the Hall coefficient's sign depends on the scattering. In r²SCAN its ρλ differs 2.2-fold between directions, so a polycrystal's Hall coefficient can lie far from this mean.", "r²SCAN": 4.63, "PBEsol": 5.02, "LAK": 5.13, "HSE06": 5.11, "r²SCAN with spin–orbit coupling": 4.68}, {"member": "Y3Cu4Ge4 (Immm)", "note": "In r²SCAN its ρλ differs 2.1-fold between directions, so a polycrystal's Hall coefficient can lie far from this mean.", "r²SCAN": 5.02, "PBEsol": 5.2, "LAK": 5.21, "HSE06": 5.83, "r²SCAN with spin–orbit coupling": 5.06}, {"member": "Lu3Cu4Ge4 (Immm)", "note": "For a field along at least one axis, the Hall coefficient's sign depends on the scattering. In r²SCAN its ρλ differs 2.1-fold between directions, so a polycrystal's Hall coefficient can lie far from this mean.", "r²SCAN": 4.87, "PBEsol": 5.19, "LAK": 5.21, "HSE06": 5.59, "r²SCAN with spin–orbit coupling": 5.02}], "agreement": {"margin": 0.05, "all methods": {"on_each_member's_sign": {"agree": 3, "disagree": 0}, "on_each_pair's_order": {"agree": 2, "disagree": 0, "too_close_to_tell": 1}}, "PBEsol against r²SCAN": {"on_each_member's_sign": {"agree": 3, "disagree": 0}, "on_each_pair's_order": {"agree": 2, "disagree": 0, "too_close_to_tell": 1}, "mean_difference": 0.297, "mean_absolute_difference_as_percent_of_the_mean_size": 6.1, "mean_absolute_difference_in_changes_between_members_as_percent_of_their_mean_size": 53.8}, "LAK against r²SCAN": {"on_each_member's_sign": {"agree": 3, "disagree": 0}, "on_each_pair's_order": {"agree": 2, "disagree": 0, "too_close_to_tell": 1}, "mean_difference": 0.343, "mean_absolute_difference_as_percent_of_the_mean_size": 7.1, "mean_absolute_difference_in_changes_between_members_as_percent_of_their_mean_size": 79.5}, "HSE06 against r²SCAN": {"on_each_member's_sign": {"agree": 3, "disagree": 0}, "on_each_pair's_order": {"agree": 3, "disagree": 0}, "mean_difference": 0.67, "mean_absolute_difference_as_percent_of_the_mean_size": 13.8, "mean_absolute_difference_in_changes_between_members_as_percent_of_their_mean_size": 84.6}, "r²SCAN with spin–orbit coupling against r²SCAN": {"on_each_member's_sign": {"agree": 3, "disagree": 0}, "on_each_pair's_order": {"agree": 2, "disagree": 0, "too_close_to_tell": 1}, "mean_difference": 0.08, "mean_absolute_difference_as_percent_of_the_mean_size": 1.7, "mean_absolute_difference_in_changes_between_members_as_percent_of_their_mean_size": 28.2}}}, {"quantity": "the transverse magnetoresistance at 295 K, in 10 T and for a path of 10 nm, in %", "methods_and_checks": ["Plane-wave PAW DFT, on perfect crystals at zero pressure, some of which may really be disordered, or stable only at another pressure or temperature. The main method is r²SCAN. Every method takes the main one's 0 K lattice. The transport is semiclassical, and the scattering isn't calculated: all states are assumed to have equal paths. It's a mean over three axes at right angles, and has no lab check."], "members": [{"member": "Sc3Cu4Ge4 (Immm)", "r²SCAN": 1.2, "PBEsol": 1.2, "LAK": 1.2, "HSE06": 1.3, "r²SCAN with spin–orbit coupling": 1.2}, {"member": "Y3Cu4Ge4 (Immm)", "r²SCAN": 1.6, "PBEsol": 1.5, "LAK": 1.5, "HSE06": 1.5, "r²SCAN with spin–orbit coupling": 1.6}, {"member": "Lu3Cu4Ge4 (Immm)", "r²SCAN": 1.5, "PBEsol": 1.6, "LAK": 1.5, "HSE06": 1.5, "r²SCAN with spin–orbit coupling": 1.5}], "agreement": {"margin": 0.01, "all methods": {"on_each_member's_sign": {"agree": 3, "disagree": 0}, "on_each_pair's_order": {"agree": 2, "disagree": 1}}, "PBEsol against r²SCAN": {"on_each_member's_sign": {"agree": 3, "disagree": 0}, "on_each_pair's_order": {"agree": 2, "disagree": 1}, "mean_difference": 0.0, "mean_absolute_difference_as_percent_of_the_mean_size": 4.7, "mean_absolute_difference_in_changes_between_members_as_percent_of_their_mean_size": 50.0}, "LAK against r²SCAN": {"on_each_member's_sign": {"agree": 3, "disagree": 0}, "on_each_pair's_order": {"agree": 2, "disagree": 0, "too_close_to_tell": 1}, "mean_difference": -0.0333, "mean_absolute_difference_as_percent_of_the_mean_size": 2.3, "mean_absolute_difference_in_changes_between_members_as_percent_of_their_mean_size": 25.0}, "HSE06 against r²SCAN": {"on_each_member's_sign": {"agree": 3, "disagree": 0}, "on_each_pair's_order": {"agree": 2, "disagree": 0, "too_close_to_tell": 1}, "mean_difference": 0.0, "mean_absolute_difference_as_percent_of_the_mean_size": 4.7, "mean_absolute_difference_in_changes_between_members_as_percent_of_their_mean_size": 50.0}, "r²SCAN with spin–orbit coupling against r²SCAN": {"on_each_member's_sign": {"agree": 3, "disagree": 0}, "on_each_pair's_order": {"agree": 3, "disagree": 0}, "mean_difference": 0.0, "mean_absolute_difference_as_percent_of_the_mean_size": 0.0, "mean_absolute_difference_in_changes_between_members_as_percent_of_their_mean_size": 0.0}}}]}